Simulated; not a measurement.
{"formula": "SrGa2O4", "space_group": "P2_1/c", "property": "point defect", "of": {"defect": "Mg on Ga's site", "site": ["Ga", "4e", 0.4025, 0.6348, 0.593]}, "method": {"name": "HSE06 supercell at one k-point, with the atoms relaxed from where r²SCAN left them after a search in PBEsol, and corrected for its size, with r²SCAN's changes of energy in a larger supercell of 224 atoms", "program": "VASP 6.6.1, with our DFT code for the band gap and the permittivities, and pydefect 0.10.1 for the correction", "known_error": "Only two deep acceptors' levels were checked, which were 0.06 and 0.13 eV deeper than measured; it binds localised holes less deeply than our study in r²SCAN, by up to 2 eV in the widest gaps; those tests had no larger supercell and no relaxation in the hybrid."}, "notes": ["This Mg has no valence electron left to give once the defect's charge is −1, so at +1 the further holes are on the host's atoms. Only the nearest neighbours are listed, so longer bonds may be left out. An element's sites are numbered in the order in which the structure lists them.", "The remaining notes are on the crystal's structure and ground state.", "The gap in r²SCAN is typically 20 to 30% too narrow, by our tests."], "caution": "Some of these results are doubtful; see the notes after them.", "values": {"host_band_gap_eV": 4.57, "stable_charges": [1, -1], "further_charges_may_be_stable": true, "transition_levels": [{"charges": "+1/-1", "above_valence_band_eV": 1.14, "below_conduction_band_eV": 3.43}]}, "structure": {"cell": {"a": 8.119, "b": 10.752, "c": 12.002, "beta": 131.05}, "sites": [["Sr", "4e", 0.2035, 0.1532, 0.1994], ["Sr", "4e", 0.2208, 0.6089, 0.2256], ["Ga", "4e", 0.1683, 0.1144, 0.905], ["Ga", "4e", 0.2585, 0.6142, 0.9296], ["Ga", "4e", 0.3486, 0.1371, 0.5677], ["Ga", "4e", 0.4025, 0.6348, 0.593], ["O", "4e", 0.0829, 0.5353, 0.7498], ["O", "4e", 0.1056, 0.2413, 0.4542], ["O", "4e", 0.1852, 0.7164, 0.4163], ["O", "4e", 0.2449, 0.5197, 0.0524], ["O", "4e", 0.3165, 0.0266, 0.0794], ["O", "4e", 0.3144, 0.1165, 0.8355], ["O", "4e", 0.4524, 0.135, 0.472], ["O", "4e", 0.4637, 0.7176, 0.7516]], "relaxed_in": "r²SCAN", "starting_structure": "a calculated one from the Materials Project"}, "ground_state": {"method": "r²SCAN", "program": "our DFT code", "energy_above_hull_meV_per_atom": 0, "magnetic_order": "none"}, "notes_on_the_results": {"notes": ["Charges from +1 to −1 were calculated, in a supercell of 112 atoms whose images lie 12.0 Å apart. There, at one mean-value k-point, away from Γ, VASP relaxed 57 defect structures with PBEsol, and then, with r²SCAN, the best at each charge that the defect held. A relaxation stops, often at its first step in the second functional, once it is predicted to gain under 4 meV more in the first or 8 meV in the second, and that gain is counted. One that runs out of steps may have up to 50 meV left. The size correction (after Kumagai and Oba) uses a static permittivity of 8.9 to 13.2 by axis. Each of three sites of Ga had its own search through the charges. The numbers here are for the site Ga4, on which the defect costs least in r²SCAN, to within 0.05 eV, at a charge of 0. Of the four sites that Ga has, only three were calculated.", "VASP then relaxed the perfect cell and four of the defect's structures in HSE06, on the same lattice. The perfect cell's atoms moved by up to 0.02 Å, which gained 0.08 eV, and the defect's structures were given the same moves beforehand. The valence-band top is the perfect cell's highest level, moved by r²SCAN's step from its k-point to the true top. The gap of 4.57 eV is HSE06's by our DFT code on r²SCAN's structure, plus the 0.04 eV by which relaxing widened it at the cell's k-point.", "With r²SCAN, VASP also relaxed the states that are stable or nearly so in a larger supercell, of 224 atoms whose images lie 16.1 Å apart, and corrected them likewise. That changed their energies by −0.11 eV at +1, 0.00 eV at 0 and 0.00 eV at −1. HSE06 wasn't run in that cell, and its energies at those charges are given the same changes.", "As the Fermi level rises through the gap, the defect's charge goes from +1 to −1. (+1/−1) lies 1.14 eV above the valence-band top and 3.43 eV below the conduction-band bottom. It takes more than one electron at once, but there the charge 0 lies 0.07 eV higher, so near that a negative U isn't shown.", "Counting from the valence-band top, the study from r²SCAN's energies, in HSE06's gap of 4.53 eV on r²SCAN's structure, has (+1/0) unsettled at 0.46 eV; (0/−1) at 1.56 eV. That study's energy at a charge of 0 isn't plain r²SCAN's, whose self-interaction tends to spread a carrier. The trapped hole's energy is taken from its orbital, as calculated in the same structure without that carrier.", "At a charge of −1, it has 4 O at 1.92 to 1.97 Å, where Ga had 4 O at 1.83 to 1.86 Å. At a charge of +1, it has 5 O at 1.90 to 2.16 Å, where Ga had 4 O at 1.83 to 1.86 Å, and lies 0.5 Å off the site, and 2 O atoms have moved 0.9 Å off their sites, and two O have formed a bond of 1.50 Å.", "The defect's own relaxation in HSE06 gained 0.03 eV at +1, 0.04 eV at 0 and 0.01 eV at −1. With self-interaction taken out, the study in r²SCAN traps a hole 1.56 eV from the valence-band top, at a charge of 0. Methods can differ by half an eV or more on such a carrier, even on one structure.", "The following capture's numbers are only for information, and aren't settled, since one of its two states isn't counted as stable. At a charge of 0 the defect can capture an electron from the conduction-band bottom, which frees 3.50 eV. The atoms then move, by 4.5 amu^½ Å in mass-weighted distance, and give 1.95 eV to phonons, so the emission peaks at 1.55 eV. Of that relaxation, 0.37 eV is the correction for the cell's size, mostly for the ions' polarisation beyond it. The motion and its forces are only those within the cell. By the forces that set off that motion, the phonons' mean energy is 51 meV, and so the Huang–Rhys factor is 38. That makes the band 0.74 eV wide at half its height in the cold, and 0.85 eV at 300 K. The two states' parabolas cross 0.31 eV up, which is the classical barrier to capture without light. Any error in HSE06's gap passes into these energies. This capture is at the level (0/−1), 1.07 eV above the valence-band top and 3.50 eV below the conduction-band bottom. That isn't among the levels above, since the state at a charge of 0 misses being stable by 0.07 eV where it comes nearest. In that state, with one unpaired electron and 91% of the atoms' spin on two O, it has 4 O at 1.92 to 2.00 Å, where Ga had 4 O at 1.83 to 1.86 Å.", "At a charge of +1 at least one starting structure didn't settle, or rearranged the whole cell, and is left out.", "The levels on the other sites are only for information, and are from r²SCAN's energies in the first supercell, counted from HSE06's valence-band top. On Ga2 it costs 0.17 eV more in mid-gap, and has (+1/0) at 0.85 eV; (0/−1) at 1.45 eV. On Ga3 it costs 0.19 eV more in mid-gap, and has (+1/0) at 0.83 eV; (0/−1) at 1.48 eV.", "HSE06 often makes so wide a gap too narrow, by a few tenths of an eV or, in the widest, by over 2 eV, so levels may lie further from one edge or both than is given, and one just inside the true gap may be missed."]}, "run_times": {"this_property": ["Our DFT code, r²SCAN single point (56 atoms, 16 k-points): 11 s on 16 vCPUs (AMD EPYC).", "Our DFT code, HSE06 single point with band energies (56 atoms, 8 k-points, bands at 5 k-points): 5.8 min on 32 vCPUs (AMD EPYC).", "Our DFT code, r²SCAN single point with band energies (56 atoms, 36 k-points, bands at 4 k-points): 20 s on 16 vCPUs (AMD EPYC).", "Our DFT code, r²SCAN DFPT Γ-point phonons, permittivity and Born charges with their ground state (56 atoms, 16 k-points, further k-points of its own for the field's response): 9.4 min on 16 vCPUs (AMD EPYC).", "pydefect, finite-size charge corrections, 63 runs: 2 to 4 s each on 4 vCPUs, summing to 2.8 min.", "Its runs, timed or not, include those on the perfect crystal, and the semilocal search for the defect's structures."]}}